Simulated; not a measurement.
{"formula": "Ca11Bi10", "space_group": "I4/mmm", "property": "Bader charges", "method": {"name": "r²SCAN+rVV10, with Bader's analysis of the density", "program": "our DFT code", "known_error": "In our tests on over 100 crystals, our DFT code's and VASP's mean charges of an element differed by 0.01 e in the median, and by about 0.3 e at most, in perchlorates, where our DFT code's match a calculation with all the electrons."}, "notes": ["Sites are numbered by element in the order of the structure's list, and are given only where an element's atoms differ by 0.05 e or more.", "A Bader charge is not an oxidation state: in a salt it's usually smaller, and in an alloy it also counts how the atoms share the space.", "Our own script averages the atoms' charges, and gives any maximum of the density on a bond between two like atoms of a non-metal or metalloid to those atoms.", "Electrons between the atoms, as in an electride, count as an atom's unless the density has a maximum there.", "The values leave out spin–orbit coupling."], "structure": {"cell": {"a": 12.224, "c": 17.661}, "sites": [["Ca", "4e", 0, 0, 0.3354], ["Ca", "8h", 0.1618, 0.1618, 0], ["Ca", "16n", 0, 0.251, 0.1902], ["Ca", "16n", 0, 0.3414, 0.3968], ["Bi", "4d", 0, 0.5, 0.25], ["Bi", "4e", 0, 0, 0.1282], ["Bi", "8h", 0.3699, 0.3699, 0], ["Bi", "8i", 0.3473, 0, 0], ["Bi", "16m", 0.2046, 0.2046, 0.3269]], "relaxed_in": "r²SCAN+rVV10", "starting_structure": "a calculated one from the Materials Project"}, "values": {"mean_charges_e": {"Ca": 1.38, "Bi": -1.52}, "charges_of_unlike_sites_e": {"Bi1": -2.03, "Bi2": -2.1, "Bi3": -0.71, "Bi4": -1.98, "Bi5": -1.42}, "mean_basin_volumes_Å3": {"Ca": 16.0, "Bi": 48.4}}, "ground_state": {"method": "r²SCAN+rVV10", "program": "our DFT code", "energy_above_hull_meV_per_atom": 0, "magnetic_order": "none"}, "notes_on_the_results": {"notes": ["The remaining notes are on the crystal's structure and ground state.", "Spin–orbit coupling takes the ground state's density of states at the Fermi level from 0.26 to 0.18 per eV per atom."]}, "run_times": {"this_property": ["Our DFT code, r²SCAN+rVV10 single point with Bader charges (42 atoms, 75 k-points): 74 s on 16 vCPUs (AMD EPYC)."]}}